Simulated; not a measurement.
{"material": "amorphous AlN", "defect": "electrons trapped by the film itself, singly and as a closed-shell pair", "method": "These results are calculated by density functional theory, in the hybrid HSE06 unless a key names another functional. The film is modelled by 6 periodic cells, with no surface, which were chosen from 12 for a low energy and a wide gap. First the learned potential PET-MAD-S 1.6 quenched them from the melt at about 100 K/ps, with springs to keep hot anions from pairing. r²SCAN then aged each by keeping whichever of over 100 local disturbances lowered it, and r²SCAN+rVV10 relaxed it to zero stress. Plain r²SCAN then relaxed its atoms once more. Each site is one cell, with the deepest trap that was found in it at each charge. A pair can lie elsewhere than a single carrier, or switch several bonds, so U needn't be one trap's. Our plane-wave PAW DFT code relaxed each charge at fixed volume and spin, first in r²SCAN (500 eV) from distorted starts and from the neighbouring charges' structures, and then in HSE06 (450 eV) from the best of those, at the k-point (¼, ¼, ¼), with Γ too for the band edges. Spin–orbit coupling and zero-point motion are left out. Charged cells have Kumagai and Oba's correction, and vertical levels that of Gake et al., both in our own code, with the film's dielectric constants from perturbation theory in r²SCAN, at Γ in one to three of its cells.", "known_error": "In our tests, mostly on vacancies, H and main-group guests in oxides and nitrides, a site's thermodynamic level in HSE06 moved by 0.05 eV in VASP at the same structures (root mean square), by 0.2 in a cell four times as large, and by 0.2 with 60% more starts, which moved a mean of six sites by 0.1. Most hardly moved, and a few by 1 eV or more. Those starts moved HSE06's vertical levels by 0.4 eV, and formation energies in both HSE06 and r²SCAN by 0.2, apart from two sites in Si₃N₄. Where we compared them, HSE06's gaps of such cells lay from about 1.5 eV under measured ones (SiO₂ and AlN) to about 1 over (Nb₂O₅), so whether a level near an edge is in a real film's gap isn't settled.", "check_against_measurements": "We found no measured level of an identified defect in an amorphous nitride. In HSE06, eleven vertical levels in amorphous oxides were 0.9 eV from measured absorption, photoemission and detrapping energies (root mean square), which misses our bar of 0.6, though an absorption also has the attraction that these leave out. The error in a change was 1.2 eV, against 2.1 for predicting none. HSE06's thermodynamic levels in two silicate glasses failed against redox potentials in melts: under 80% of pairs were in order, and changes were worse than predicting none. A melt compensates each charge and these cells don't, and the errors follow the defect's charge, by about 1 eV for each unit.", "definitions": "A level is the Fermi level at which two relaxed charges are equal in energy, whatever barrier lies between them. A vertical level keeps the atoms of its first charge, and has no attraction between electron and hole. Each method's edges are its own highest filled and lowest empty levels of the same cell with nothing added. They can be tail states, and they and the film's own traps can lie on the miscoordinated atoms that a fast quench leaves. U is the level at which a charge gains an electron less that at which it loses one. A carrier counts as spread if under about half of it lies in a sphere of 15 atoms' volume. So small a cell can't hold a shallow, hydrogen-like state. A state with no unpaired electron is spin-restricted. Each method has its own state of each charge, which is the lowest that it found, except that one with a spread carrier has to be 0.7 eV lower to count. Charges that weren't tried can be lower, as the film itself can trap further carriers. A bond is any contact within 0.45 Å of the covalent radii's sum that no third atom bridges at over 80°. An atom's spin or share is that in its Voronoi cell.", "charges_tried": ["0", "−1", "−2"], "site": "4 of 6", "the_host_cells_atoms_by_number_of_bonds_in_r2scan": {"Al": {"3": 1, "4": 46, "5": 7}, "N": {"3": 2, "4": 48, "5": 4}}, "structure_before_relaxing_made_from_the_r2scan_host": {"lattice_angstrom": [[10.64, 0.032, 0.076], [0.032, 10.43, -0.013], [0.077, -0.012, 10.576]], "positions_angstrom": {"Al1": [0.08, 3.07, 1.51], "Al2": [3.07, 3.38, 2.06], "Al3": [7.61, 7.32, 9.14], "Al4": [1.9, 0.42, 2.37], "Al5": [6.91, 9.7, 7.5], "Al6": [1.07, 4.01, 9.24], "Al7": [3.05, 5.89, 10.3], "Al8": [10.5, 1.34, 9.67], "Al9": [6.31, 9.8, 10.33], "Al10": [8.02, 2.43, 0.24], "Al11": [1.27, 5.25, 1.97], "Al12": [1.9, 6.52, 4.48], "Al13": [4.07, 3.33, 9.37], "Al14": [9.0, 4.56, 8.73], "Al15": [5.57, 10.04, 2.49], "Al16": [0.2, 6.33, 6.88], "Al17": [3.34, 9.03, 0.44], "Al18": [6.84, 1.03, 5.59], "Al19": [6.19, 1.98, 8.67], "Al20": [9.83, 1.32, 5.18], "Al21": [0.32, 9.42, 4.92], "Al22": [7.14, 7.57, 1.67], "Al23": [8.48, 9.58, 3.5], "Al24": [8.55, 4.41, 5.58], "Al25": [6.03, 8.56, 4.52], "Al26": [3.07, 5.5, 7.19], "Al27": [9.64, 6.77, 3.81], "Al28": [3.93, 2.73, 6.53], "Al29": [3.9, 0.07, 8.43], "Al30": [5.58, 2.26, 0.91], "Al31": [10.1, 0.77, 2.19], "Al32": [7.27, 4.97, 2.44], "Al33": [9.98, 9.31, 7.76], "Al34": [0.58, 8.18, 1.86], "Al35": [7.62, 2.28, 3.06], "Al36": [5.61, 3.94, 4.78], "Al37": [4.65, 7.67, 8.6], "Al38": [6.13, 4.9, 7.8], "Al39": [1.31, 8.48, 9.44], "Al40": [6.55, 5.11, 10.47], "Al41": [1.56, 1.09, 7.09], "Al42": [4.76, 6.52, 5.56], "Al43": [9.36, 9.02, 0.22], "Al44": [3.12, 8.49, 3.56], "Al45": [0.72, 3.85, 6.39], "Al46": [4.42, 5.67, 2.53], "Al47": [8.21, 7.48, 5.93], "Al48": [4.45, 10.44, 5.56], "Al49": [2.36, 1.4, 10.29], "Al50": [4.65, 2.03, 3.53], "Al51": [9.65, 6.08, 0.57], "Al52": [1.67, 2.32, 4.13], "Al53": [2.36, 8.47, 6.65], "Al54": [8.63, 2.49, 7.47], "N55": [3.01, 5.25, 1.38], "N56": [9.71, 9.47, 2.03], "N57": [10.6, 0.18, 6.51], "N58": [4.95, 9.48, 0.95], "N59": [7.79, 4.22, 7.28], "N60": [4.72, 4.62, 6.38], "N61": [1.64, 5.47, 5.97], "N62": [10.68, 4.83, 8.02], "N63": [0.83, 1.36, 0.94], "N64": [3.75, 7.24, 6.98], "N65": [3.74, 6.7, 3.94], "N66": [1.8, 8.37, 4.89], "N67": [5.96, 6.11, 1.59], "N68": [8.29, 8.37, 7.62], "N69": [3.0, 1.65, 3.05], "N70": [4.53, 3.91, 3.27], "N71": [0.29, 4.58, 0.42], "N72": [9.78, 2.97, 5.95], "N73": [6.18, 9.81, 5.86], "N74": [5.14, 1.95, 5.31], "N75": [9.07, 2.22, 1.83], "N76": [2.22, 9.07, 2.0], "N77": [7.67, 8.48, 10.61], "N78": [9.43, 6.05, 5.59], "N79": [1.22, 3.64, 2.88], "N80": [6.49, 6.97, 5.33], "N81": [6.93, 3.66, 1.12], "N82": [2.08, 2.57, 5.98], "N83": [2.85, 4.7, 8.9], "N84": [5.98, 6.44, 8.87], "N85": [4.34, 1.9, 8.16], "N86": [7.38, 3.95, 4.11], "N87": [0.79, 7.99, 7.64], "N88": [1.35, 2.11, 8.81], "N89": [9.18, 2.68, 9.31], "N90": [6.01, 1.41, 2.54], "N91": [8.37, 5.76, 9.91], "N92": [7.35, 1.2, 7.38], "N93": [10.2, 10.01, 9.45], "N94": [0.72, 6.65, 3.0], "N95": [8.64, 6.3, 2.25], "N96": [5.84, 3.79, 9.25], "N97": [2.64, 10.11, 9.72], "N98": [5.47, 9.42, 8.65], "N99": [0.48, 0.73, 3.77], "N100": [3.13, 7.59, 9.82], "N101": [10.71, 7.64, 0.24], "N102": [6.7, 1.21, 10.29], "N103": [3.04, 10.24, 6.79], "N104": [3.68, 2.52, 0.43], "N105": [9.35, 8.5, 4.69], "N106": [8.22, 0.94, 4.32], "N107": [6.93, 8.87, 2.96], "N108": [4.47, 9.58, 3.95]}}, "gap_in_hse06_ev": 3.6, "gap_in_r2scan_ev": 2.86, "levels": [{"charges": "0/−1", "above_valence_edge_in_hse06_ev": 3.66, "below_conduction_edge_in_hse06_ev": -0.06, "above_valence_edge_in_r2scan_ev": 3.0, "notes_on_hse06": ["Here it lies above the conduction edge, so charge −1 is at best metastable."]}, {"charges": "−1/−2", "above_valence_edge_in_hse06_ev": 3.49, "below_conduction_edge_in_hse06_ev": 0.12, "above_valence_edge_in_r2scan_ev": 2.93}, {"charges": "0/−2", "above_valence_edge_in_hse06_ev": 3.57, "below_conduction_edge_in_hse06_ev": 0.03, "above_valence_edge_in_r2scan_ev": 2.97}], "vertical_levels": [{"from_charge": "−1", "to_charge": "0", "above_valence_edge_in_hse06_ev": 2.27, "below_conduction_edge_in_hse06_ev": 1.34}, {"from_charge": "−2", "to_charge": "−1", "above_valence_edge_in_hse06_ev": 2.13, "below_conduction_edge_in_hse06_ev": 1.48}], "u_by_charge_in_hse06_ev": {"−1": -0.18}, "states_in_hse06": [{"charge": "0", "unpaired_electrons": 0, "lowest_of_the_charges_tried_at_fermi_levels": "below 3.57 eV", "unpaired_electrons_tried_in_either_method": [0], "starts": {"HSE06": 1, "r²SCAN": 3}, "largest_force_ev_per_angstrom": 0.045}, {"charge": "−1", "unpaired_electrons": 1, "carriers": "bound", "correction_included_in_hse06_ev": 0.19, "atoms_with_most_spin": [{"atom": "Al7", "spin": 0.34, "bonds": "N at 1.81, N at 1.83, N at 1.94 Å"}, {"atom": "Al40", "spin": 0.17, "bonds": "N at 1.95, N at 1.99, N at 2.08, N at 2.14, N at 2.17 Å"}], "other_minima": [{"uncorrected_energy_over_this_in_hse06_ev": 0.18, "unpaired_electrons": 1}, {"uncorrected_energy_over_this_in_hse06_ev": 0.31, "unpaired_electrons": 1}, {"uncorrected_energy_over_this_in_hse06_ev": 0.88, "unpaired_electrons": 1}], "unpaired_electrons_tried_in_either_method": [1], "starts": {"HSE06": 6, "r²SCAN": 14}, "largest_force_ev_per_angstrom": 0.038, "relaxed_positions_of_atoms_that_moved_over_0.15_angstrom": {"Al7": [3.49, 5.78, 10.34], "Al39": [1.43, 8.28, 9.45], "Al40": [6.38, 5.11, 10.46], "N93": [10.04, 10.1, 9.44]}}, {"charge": "−2", "unpaired_electrons": 0, "carriers": "bound", "lowest_of_the_charges_tried_at_fermi_levels": "above 3.57 eV", "correction_included_in_hse06_ev": 0.7, "shortest_new_or_shortened_unbridged_contacts_between_the_films_cations": ["Al8–Al31 at 2.52 Å"], "trapped_pairs": [{"what": "a pair of electrons", "mainly_on": [{"atom": "Al31", "share": 0.2, "bonds": "N at 1.83, N at 1.84, N at 1.87, Al at 2.52 Å"}, {"atom": "Al8", "share": 0.15, "bonds": "N at 1.86, N at 1.93, N at 1.93, Al at 2.52 Å"}, {"atom": "Al10", "share": 0.11, "bonds": "N at 1.93, N at 1.94, N at 1.97, N at 2.06 Å"}, {"atom": "N75", "share": 0.11, "bonds": "Al at 1.82, Al at 1.82, Al at 1.84, Al at 2.06 Å"}]}], "unpaired_electrons_tried_in_either_method": [0], "starts": {"HSE06": 1, "r²SCAN": 22}, "largest_force_ev_per_angstrom": 0.028, "relaxed_positions_of_atoms_that_moved_over_0.15_angstrom": {"Al1": [0.12, 3.05, 1.69], "Al4": [1.72, 0.43, 2.48], "Al8": [10.23, 1.26, 9.58], "Al10": [8.11, 2.3, 0.26], "Al31": [9.83, 0.81, 1.46], "N63": [0.92, 1.42, 1.09], "N75": [9.1, 2.39, 2.06], "N88": [1.21, 2.06, 8.87], "N89": [9.06, 2.74, 9.18], "N93": [10.38, 9.85, 9.37], "N99": [0.59, 0.72, 3.97]}}]}